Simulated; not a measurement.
{"material": "I4/mmm ZrAl₃(101) on I4/mmm Y₂BiO₂(103)", "family": "joints between two conductors", "design": {"substrate": "Y2BiO2", "film": "ZrAl3", "fit": 1}, "method": "One abrupt interface between two stoichiometric slabs in vacuum, at 0 K, with the film strained to the substrate. Indices are on the axes of each space group's standard setting. Each crystal was relaxed beforehand in r²SCAN+rVV10 in VASP. The learned potential PET-MAD ranked its faces and endings, and with D3 chose the arrangement, and but for magnetic metals and some other magnets set the film's thinning and inner displacements and each slab's far face, which DFT holds as they are. r²SCAN+rVV10 in our DFT code (PAW, 480 eV, dipole correction) relaxed up to 6 Å on each side of the interface, and the same atoms of each slab alone, for up to three pairs of endings. The values are those of the pair with the highest work of separation less the cost of its two cuts, which is the potential's less what the bare slabs gain in DFT.", "check_against_measurements": {"summary": "The works were compared with published values for 30 pairs. The 6 pairs of solid elements, whose values rest on estimated surface energies, were 0.27 J/m² off (root mean square), but the 24 of a metal on a carbide, nitride or boride, mostly measured as liquid drops and then raised by 28% (the median by which the solid metals' calculated surface energies exceed their liquids' measured surface tensions), were 1.3 J/m² too high on average, and their differences hardly beat predicting none (1.15 against 1.26 J/m²). The work functions of 41 faces, nearly all of elements, were 0.31 eV off, and 0.11 eV too low on average. Works between other compounds, and the distance, are unchecked. About a fifth of the library was added after this comparison: most of its magnets, ordered alloys and semimetals, every crystal of over 24 atoms, and those with Pr, Nd or a noble gas.", "properties": {"work of separation": {"bar": "missed, with an error in a change of 1.18 J/m², against a bar of 0.45 and 1.44 for predicting no change", "least_change_taken_as_resolved": "1.45 J/m²"}, "contact potential": {"bar": "missed, with an error in a change of 0.41 eV, against a bar of 0.30 and 0.82 for predicting no change", "least_change_taken_as_resolved": "0.45 eV"}}}, "warnings": ["Nothing tests how far the two crystals would react in time, or whether this interface could be grown. Other faces, endings or oxygen contents can give very different values."], "substrate": {"formula": "Y2BiO2", "space_group": "I4/mmm", "lattice_lengths_A": [3.855, 3.855, 13.401], "face": "(103)", "cells_in_the_ending": 1, "outer_planes_before_relaxing": "O, Y₂Bi at 0.7 Å, O at 1.5 Å, O at 2.9 Å", "on_the_relaxed_bare_face": "each element's outermost atom lies at a depth of 0.0 Å for O, 0.7 Å for Y and 0.8 Å for Bi", "bare_work_function_eV": 3.57}, "film": {"formula": "ZrAl3", "space_group": "I4/mmm", "lattice_lengths_A": [3.994, 3.994, 17.179], "face": "(101)", "cells_in_the_ending": 1, "outer_planes_before_relaxing": "Al, Zr at 0.5 Å, Al at 1.0 Å, Zr at 1.4 Å", "on_the_relaxed_bare_face": "each element's outermost atom lies at a depth of 0.0 Å for Al and 0.3 Å for Zr", "note": "The lattice lengths are the unstrained crystal's, and the bare levels the strained film's.", "bare_work_function_eV": 4.24}, "fit": "1 cell of ZrAl₃(101) on 1 of Y₂BiO₂(103), with [010] along [010], in 34.1 Å² and 44 atoms; the film is strained by +0.4% and −3.5% in the plane and +1.3% along its normal", "values": {"work_of_separation_J_per_m2": 2.03, "shortest_distance_across_A": 1.89, "contact_potential_eV": 0.67}, "standard_errors": {}, "definitions": {"work_of_separation_J_per_m2": "The energy to part the interface into two relaxed slabs, with the film still strained.", "shortest_distance_across_A": "The shortest distance between an atom of the substrate and one of the film.", "contact_potential_eV": "The film's work function less the substrate's, on the bare faces that join."}, "search": ["the learned potential PET-MAD, with D3's dispersion, relaxed 48 placings of 3 pairs of endings, and has a work of separation of 2.08 J/m² for this one", "Y₂BiO₂ ends, before relaxing and in one cell of its face, in O, Y₂Bi at 0.7 Å, O at 1.5 Å, O at 2.9 Å", "ZrAl₃ ends, before relaxing and in one cell of its face, in Al, Zr at 0.5 Å, Al at 1.0 Å, Zr at 1.4 Å"], "other_endings": ["in the same DFT with ZrAl₃ ending in Al, Al at 0.5 Å, Zr at 1.0 Å, Al at 1.5 Å, which ranks 0.15 J/m² behind: contact potential +0.57 eV and work of separation 1.82 J/m², with a bare work function of 4.14 eV for ZrAl₃ and Zr–O nearest across (its joined cell's furthest atom, of Bi, moved 0.38 Å)", "in the same DFT with ZrAl₃ ending in Al, Al at 0.5 Å, Al at 1.0 Å, Zr at 1.5 Å, which ranks 0.15 J/m² behind: contact potential +1.18 eV and work of separation 1.84 J/m², with a bare work function of 4.75 eV for ZrAl₃ and Al–O nearest across (its joined cell's furthest atom, of Y, moved 0.41 Å)"], "bonding": "shortest distance across 1.89 Å (Al–O, the film's atom first); contacts within 1.17 times their covalent radii and 0.7 Å of both atoms' shortest: Al–O 2.9 per nm² at 1.89 Å, Zr–O 2.9 per nm² at 2.53 Å, Zr–Bi 5.9 per nm² at 3.05 Å, Al–Y 5.9 per nm² at 3.39 Å, Zr–Y 2.9 per nm² at 3.70 Å", "structure": {"cell_A": [[3.855, 0.0, 0.0], [-1.928, 8.851, 0.0], [0.0, 0.0, 35.84]], "symbols": "O Y Bi Y O O Y Bi Y O O Y Bi Y O O Y Bi Y O Al Al Al Al Zr Al Zr Al Al Al Al Al Zr Al Zr Al Al Al Al Al Zr Al Zr Al", "substrate_atoms": 20, "positions_from_the_learned_potential_A": [[-0.0, 3.68, 6.62], [1.92, 4.5, 7.31], [-0.02, 7.44, 7.42], [-0.0, 1.63, 7.49], [1.93, 2.47, 8.12], [-0.0, 1.28, 9.63], [1.92, 2.11, 10.36], [0.0, 5.03, 10.31], [1.92, 8.01, 10.32], [1.93, 0.01, 11.05], [1.93, 7.5, 12.5], [0.0, 8.34, 13.2], [0.0, 2.43, 13.27], [1.93, 5.39, 13.19], [0.0, 6.22, 13.98], [1.93, 4.85, 15.43], [-0.0, 5.67, 16.12], [1.93, 8.66, 16.02], [1.93, 2.73, 15.98], [-0.0, 3.39, 17.05], [1.93, 7.18, 29.22], [1.93, 0.13, 28.78], [0.0, 2.09, 28.21], [1.93, 4.07, 27.64], [0.0, 6.33, 27.26], [1.93, 8.35, 26.75], [1.93, 1.46, 26.18], [0.0, 3.66, 25.73], [1.93, 5.75, 25.29], [0.0, 7.84, 24.77], [0.01, 1.12, 24.23], [1.94, 3.19, 23.77], [0.01, 5.4, 23.24], [1.93, 7.37, 22.78], [1.93, 0.52, 22.32], [0.0, 2.76, 21.81], [1.93, 4.86, 21.29], [0.0, 6.91, 20.78], [0.0, 0.08, 20.36], [1.93, 2.3, 19.95], [0.0, 4.47, 19.32], [1.93, 6.46, 18.81], [0.0, 8.55, 18.4], [0.0, 1.83, 18.23]], "relaxed_positions_A": [[-0.0, 3.68, 6.62], [1.92, 4.5, 7.31], [-0.02, 7.44, 7.42], [-0.0, 1.63, 7.49], [1.93, 2.47, 8.12], [-0.0, 1.28, 9.63], [1.92, 2.11, 10.36], [0.0, 5.03, 10.31], [1.92, 8.01, 10.32], [1.93, 0.01, 11.05], [1.93, 7.55, 12.5], [-0.0, 8.39, 13.21], [-0.0, 2.53, 13.16], [1.93, 5.43, 13.19], [-0.0, 6.26, 13.98], [1.93, 4.84, 15.4], [-0.0, 5.65, 16.11], [1.92, 8.63, 16.02], [1.93, 2.71, 15.84], [-0.0, 3.37, 17.02], [1.93, 7.2, 29.22], [1.93, 0.15, 28.78], [0.0, 2.11, 28.21], [1.93, 4.09, 27.64], [0.0, 6.35, 27.26], [1.93, 8.37, 26.75], [1.93, 1.48, 26.18], [0.0, 3.68, 25.73], [1.93, 5.77, 25.29], [0.0, 7.86, 24.77], [0.01, 1.14, 24.23], [1.94, 3.22, 23.77], [0.0, 5.42, 23.24], [1.93, 7.4, 22.79], [1.93, 0.54, 22.3], [0.0, 2.77, 21.81], [1.93, 4.86, 21.29], [0.0, 6.92, 20.77], [0.0, 0.14, 20.35], [1.93, 2.32, 19.92], [0.0, 4.49, 19.28], [1.92, 6.48, 18.77], [-0.0, 8.57, 18.38], [0.0, 1.87, 18.16]], "largest_force_eV_per_A": 0.013}, "run_times": ["structure search with the learned potential PET-MAD and D3 (44 atoms): 223 s on 16 vCPUs (AMD EPYC).", "r²SCAN+rVV10 relaxation of a slab in our DFT code, 7 runs (20 to 44 atoms): 22 to 63 s each on 16 vCPUs (Intel Xeon).", "r²SCAN+rVV10 single point of a slab in our DFT code, 7 runs (20 to 44 atoms): 20 to 101 s each on 16 vCPUs (AMD EPYC, Intel Xeon)."]}